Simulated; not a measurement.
{"formula": "Al", "space_group": "P6_3/mmc", "property": "relaxed structure and formation energy", "method": {"name": "r²SCAN", "program": "dft", "known_error": "On elements in our tests, it missed measured volumes by 1.5% on average. Its competing phases and elements may have used any of our builds. Put on one zero, their energies agreed within 0.13 meV per atom in nine of ten, but about one magnetic run in fifty ended in another state."}, "notes": ["A learned potential took the relaxation's first steps, and DFT finished it. No distortion of lower symmetry was looked for, except any that an order of spins or orbitals brings, so the crystal may be unstable against one.", "The hull is built from a list of measured and predicted phases of these elements, in the same method. Most of those were relaxed by a learned potential and then loosely by DFT, which in a few left the potential's cell as it was.", "The states at the Fermi level are averaged over about 0.1 eV.", "A label such as Al1 counts that element's sites, in the structure's order.", "A crystal with this formula and space group has been made, but this one began from another, predicted structure, and needn't have the same arrangement of atoms.", "The formation energy is relative to fcc Al.", "The relaxed crystal is itself among the listed phases, one from the Materials Project."], "structure": {"cell": {"a": 2.824, "c": 9.253}, "sites": [["Al", "2a", 0, 0, 0], ["Al", "2c", "1/3", "2/3", 0.25]], "relaxed_in": "r²SCAN", "before_relaxation": {"source": "a calculated one from the Alexandria database", "space_group": "P6_3/mmc", "cell": {"a": 2.85, "c": 9.384}, "sites": [["Al", "2a", 0, 0, 0], ["Al", "2c", "1/3", "2/3", 0.25]]}}, "values": {"formation_energy_eV_per_atom": 0.016, "energy_above_hull_meV_per_atom": 16, "cohesive_energy_eV_per_atom": 3.58, "band_gap_eV": 0.0, "states_at_fermi_level_per_eV_per_atom": 0.35, "unenhanced_sommerfeld_coefficient_mJ_per_K2_per_mol_of_atoms": 0.83, "density_g_per_cm3": 2.8, "volume_Å3_per_atom": 15.97, "magnetic_order": "none", "dimensions_of_bonding": 3, "is_polar": false, "nearest_neighbours_Å": {"Al–Al": 2.82}, "neighbours": {"Al1": "12 Al (6 at 2.82 and 6 at 2.83 Å) [cuboctahedron]", "Al2": "12 Al (6 at 2.82 and 6 at 2.83 Å) [anticuboctahedron]"}}, "measured": ["Measured on Al (face-centered cubic, Fm-3m): Sommerfeld coefficient 1.35 mJ/(K²·mol of atoms).", "Measured on Al (phase not stated): Sommerfeld coefficient 1.35 mJ/(K²·mol of atoms) (normal state in 300 Oe field, low-temperature specific heat).", "Measured on Al (phase not stated): Sommerfeld coefficient 1.35 mJ/(K²·mol of atoms) (low temperature, low-temperature heat capacity).", "Measured on Al (Fm-3m): band gap 0 eV (a metal, no gap).", "Measured on Al (Fm-3m): cohesive energy 3.42 eV per atom (sublimation energy).", "Measured on Al (A1 (fcc), Fm-3m): cohesive energy 329.7 kJ/mol (enthalpy of atomisation).", "Measured on Al (fcc, Fm-3m): cohesive energy 3.36 eV per atom.", "Measured on Al (Fm-3m): density 2.699 g/cm³ (nominal density).", "Measured on Al (cubic, Fm-3m): density 2.7 g/cm³ (293 K).", "Measured on Al (Fm-3m): density 2.7 g/cm³ (cast).", "Measured on Al (Fm-3m): volume 16.41 Å³/atom (diffraction).", "Measured on Al (Fm-3m): volume 16.60 Å³/atom (diffraction)."], "notes_on_the_results": {"notes": ["Another structure of this formula, a measured one (COD 9012002) in space group Fm-3m, lies 15 meV per atom below the crystal. That structure has a formation energy of 0.001 eV per atom and 15.9 Å³ per atom, and is listed with 1 atom in its primitive cell. On its own mesh of k-points, that structure's gap is zero in r²SCAN.", "No moments survive from a start with parallel spins."]}, "run_times": {"relaxation_and_ground_state": ["The learned potential PET-MAD, first guess at the structure, which DFT may not use (4 atoms): 12 s on 4 vCPUs (Intel Xeon).", "r²SCAN single point (4 atoms, 192 k-points, spin-polarised): 5 s on 4 vCPUs (AMD EPYC).", "r²SCAN relaxation (4 atoms, 676 k-points, 7 steps): 8 s on 4 vCPUs (AMD EPYC).", "r²SCAN relaxation (4 atoms, 4,232 k-points, 6 steps): 8 s on 16 vCPUs (AMD EPYC).", "r²SCAN single point with band energies (4 atoms, 980 k-points, bands at 248 k-points): 6 s on 4 vCPUs (AMD EPYC).", "Together these used 4.2 vCPU-minutes."]}}